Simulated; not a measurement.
{"formula": "HfCu6Al6", "space_group": "Immm", "property": "plasma frequency and Fermi velocity", "method": {"name": "r²SCAN", "program": "The DFT code and BoltzTraP2 26.3.1", "known_error": "In our tests on 28 metals, its plasma frequencies missed the measured ones by 13% in the median and were mostly too high, most of all in the magnets Fe and FeSn, at 1.7 and 2.6 times the measured."}, "notes": ["BoltzTraP2 interpolated the bands from 463 irreducible k-points. The sums over the Fermi surface are at 300 K, without spin–orbit coupling. The plasma frequency is Drude's, unscreened. All electrons are taken to have one mean free path λ, which isn't calculated. Correlations that make electrons heavier are left out."], "structure": {"cell": {"a": 4.998, "b": 8.406, "c": 8.501}, "sites": [["Hf", "2a", 0, 0, 0], ["Cu", "4h", 0, 0.2649, 0.5], ["Cu", "8k", 0.25, 0.25, 0.25], ["Al", "4g", 0, 0.3436, 0], ["Al", "4i", 0, 0, 0.3438], ["Al", "4j", 0.5, 0, 0.1853]], "relaxed_in": "r²SCAN", "starting_structure": "a calculated one from the Alexandria database"}, "values": {"plasma_frequency_eV": 5.1, "rms_fermi_velocity_1e5_m_per_s": 6.83, "resistivity_times_mean_free_path_1e-16_ohm_m2": 13.8, "lowest_plasma_frequency_eV": 4.68, "highest_plasma_frequency_eV": 5.7, "resistivity_times_mean_free_path_along_best_axis_1e-16_ohm_m2": 11.1, "resistivity_times_mean_free_path_along_worst_axis_1e-16_ohm_m2": 17.3}, "ground_state": {"method": "r²SCAN", "program": "dft", "energy_above_hull_meV_per_atom": 0, "magnetic_order": "none"}, "notes_on_the_results": {"notes": ["The plasma frequency is 5.70 eV along a, 4.85 along c and 4.68 along b, with a root mean square of 5.10. On their own k-mesh, these sums have 0.29 states per eV and atom at the Fermi level.", "The resistivity times λ is 11.1 × 10⁻¹⁶ Ω m² along a, 14.5 along c and 17.3 along b, with a harmonic mean of 13.8."]}, "run_times": {"this_property": ["r²SCAN single point with band energies, 5 runs (13 atoms, 256 k-points): from 8 s (bands at 72 k-points) to 23 s (bands at 320 k-points) on 16 vCPUs (AMD EPYC), summing to 85 s.", "BoltzTraP2, band interpolation and Boltzmann transport, 3 runs (13 atoms, 6 bands): from 8 s (72 irreducible k-points) to 9 s (200 irreducible k-points) on 4 vCPUs (AMD EPYC), summing to 25 s.", "Together these used 24 vCPU-minutes."]}}